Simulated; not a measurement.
{"material": "amorphous SiO₂/largely crystalline HfO₂ with an oxide layer of 75% Dy and 25% Sm", "family": "dipole layers between amorphous silica and largely crystalline hafnia", "design": {"dopant": "Dy", "codopant": "Sm", "share": 25}, "added_cations_1e14_per_cm2": {"Dy": 5.44, "Sm": 1.81}, "method": "Learned potentials made this structure. NEP89 quenched the two films, and PET-MAD relaxed them, and then, with every mass set to 25 u, melted the middle of the stack at 5000 K, held it at 3200 K for 4.5 ps, cooled it to 1400 K in 9 ps and then to 100 K, and relaxed it. r²SCAN in our DFT code at 500 eV (PAW, Γ point, dipole correction) then relaxed it for up to 12 steps, towards 0.12 eV/Å. Atoms tagged 0 stayed where the potentials put them, and those tagged 2 moved as one body. The undoped stacks' and crystalline oxides' values were calculated beforehand in our DFT code, with the same PAW files. A threshold shift is the vacuum step of a blank, which is the same stack with a layer of HfO₂, less this stack's. The learned potential is poor for open 4f shells, so it melted Y in place of Dy, and only the DFT relaxation tells the two apart. There Dy is trivalent, with its 4f electrons held in the core, so their levels are left out of the gap. The learned potential is poor for open 4f shells, so it melted Y in place of Sm, and only the DFT relaxation tells the two apart. There Sm is trivalent, with its 4f electrons held in the core, so their levels are left out of the gap.", "check_against_measurements": "This method missed its check: for six elements, differences between mean shifts were 0.32 V off, where 0.25 was allowed and predicting no change gives 0.44. That supports a large change's direction, and not its size. The other quantities are unchecked. Measured with Dy alone, in other stacks: about −0.25 V from a 1 nm cap, of which an unknown share reached the interface (Van Elshocht et al., Journal of Vacuum Science and Technology B 27, 209, 2009). No measured shift was compared for Sm.", "limits": "There is no silicon channel, gate metal or fixed charge, and the layer was put at the interface by hand. The potentials have no explicit long-range electrostatics. PET-MAD's energies favour large dipoles more than r²SCAN's do, so it probably exaggerates differences between layers. The slab's free faces can set its gap. The melt's height is fixed by an assumed volume for each oxide, which the added thickness mostly repeats.", "note": "This is one small glass. Its step scatters from glass to glass by 0.6 to 1.2 V, depending on the layer, so only the mean of many is a prediction. A state's shares are as our DFT code divides it among the atoms, and another division would give other shares.", "caution": "Some of these results are doubtful; see the notes after them.", "zero_of_the_shifts": "The blank only adds HfO₂ to HfO₂, which should shift nothing, yet its vacuum step lies 0.26 ± 0.05 V from that of the stack with no layer, for an unknown cause. So the zero of these shifts is unsure by about that much, and those from the blank were mostly more negative than the measured ones.", "threshold_shift_of_all_cells_V": {"mean": -0.396, "standard_error": 0.062, "cells": 128, "mean_from_the_stack_with_no_layer": -0.131}, "r2SCAN": {"vacuum_step_hafnia_less_silica_eV": -0.814, "slab_gap_eV": 3.871, "highest_filled_state_shares": {"O": 0.95, "Si": 0.0, "Hf": 0.05, "Dy": 0.0, "Sm": 0.0}, "lowest_empty_state_shares": {"O": 0.43, "Si": 0.01, "Hf": 0.52, "Dy": 0.03, "Sm": 0.01}, "threshold_shift_V": -1.04, "largest_force_left_eV_per_angstrom": 0.373, "dopants": {"Dy": {"effective_coordination_number": 5.43, "oxygen_bond_angstrom": 2.258, "share_of_its_oxygens_on_Si": 0.6, "share_of_its_oxygens_on_Hf": 0.57}, "Sm": {"effective_coordination_number": 5.45, "oxygen_bond_angstrom": 2.306, "share_of_its_oxygens_on_Si": 0.62, "share_of_its_oxygens_on_Hf": 0.69}}, "Si_O_Si_bridges": 38, "oxygens_on_one_Si": 20, "O_O_bonds": 0}, "structure_from_the_learned_potentials": {"cell_angstrom": [10.5, 10.5, 29.0], "elements": "O O O O O O O O O O Si O O Si O Si O Si Si Si O O Si O Si Si O O O O O O O O O Si Si Si Si O O O O Si Si Si Si O O O O O O Si O Si Si Si O Si Si O O O Si O O O O O O O Hf O O Hf O O O Hf Hf O Hf O Hf Hf Hf Hf O Hf O O Hf O O O Hf Hf Hf O O O O O O O O O O O O Hf Hf O Hf Hf O O O Hf O O Hf O O O O O Hf O O O O O O Hf O O Hf O O O O Hf O Dy O O O O O Dy Sm O Dy O Dy O Sm Dy O O Dy O", "tags": "00000010100110011001011100111000000101111111001101010010101110101011111111121122221111221121212211222221111222121122121111112121212212212211222211111111111111111111", "positions_angstrom": [[5.554, 1.892, 6.095], [6.562, 4.452, 5.587], [10.26, 9.547, 7.532], [0.335, 1.472, 8.651], [4.855, 10.169, 7.459], [3.696, 0.195, 5.119], [7.429, 3.502, 16.584], [0.95, 10.071, 5.206], [0.828, 8.266, 12.291], [6.982, 8.707, 7.56], [5.445, 3.518, 6.389], [2.783, 2.626, 12.195], [4.392, 0.744, 11.357], [2.313, 3.588, 6.023], [0.058, 5.784, 7.798], [3.506, 6.759, 9.111], [0.742, 9.227, 16.007], [0.138, 5.9, 6.183], [1.889, 1.726, 8.255], [5.467, 5.567, 11.165], [4.656, 7.613, 8.365], [1.976, 7.318, 9.51], [3.378, 2.374, 15.595], [7.919, 3.507, 9.241], [2.177, 0.62, 5.579], [10.296, 10.442, 8.861], [7.497, 1.903, 11.31], [1.785, 0.262, 11.809], [9.854, 2.901, 10.784], [8.821, 9.131, 5.502], [3.919, 3.954, 5.931], [5.776, 3.847, 7.979], [0.394, 7.495, 5.834], [2.238, 0.575, 7.187], [6.264, 9.827, 5.319], [5.177, 9.819, 11.342], [7.304, 8.705, 5.947], [2.879, 1.313, 11.239], [1.262, 5.868, 8.922], [0.678, 4.124, 12.701], [8.806, 0.705, 9.376], [6.464, 5.735, 9.916], [4.058, 6.268, 10.583], [2.166, 3.746, 13.18], [7.601, 5.665, 6.029], [6.919, 4.729, 8.783], [8.497, 2.199, 10.101], [6.388, 9.835, 12.422], [7.612, 5.646, 7.652], [2.788, 5.528, 8.288], [9.173, 5.46, 5.583], [9.68, 10.289, 12.461], [2.057, 3.175, 7.57], [10.387, 9.056, 5.99], [0.321, 9.576, 10.081], [5.102, 0.3, 5.975], [10.273, 4.358, 11.343], [5.566, 8.991, 8.325], [0.798, 5.07, 10.237], [0.491, 9.735, 11.723], [8.44, 3.9, 15.345], [7.103, 7.134, 5.492], [5.265, 4.137, 11.796], [1.957, 2.213, 5.156], [10.412, 7.844, 15.853], [1.336, 4.87, 5.673], [5.711, 9.432, 9.86], [9.323, 7.423, 14.755], [3.135, 2.818, 17.191], [9.121, 5.395, 11.765], [2.709, 1.654, 9.65], [4.157, 8.774, 12.042], [2.386, 10.119, 16.859], [2.636, 8.318, 17.942], [5.031, 4.685, 19.4], [1.358, 7.263, 22.349], [8.392, 0.473, 17.856], [10.026, 9.484, 19.288], [8.358, 5.897, 23.825], [10.108, 4.598, 23.454], [4.86, 2.014, 22.352], [4.86, 5.894, 23.821], [10.16, 1.024, 19.336], [4.849, 7.289, 19.82], [7.356, 1.441, 16.395], [9.95, 4.362, 19.999], [6.606, 9.847, 23.451], [6.611, 4.601, 23.452], [6.658, 8.353, 17.425], [6.686, 5.882, 19.68], [6.607, 8.374, 22.059], [1.676, 6.912, 20.284], [1.357, 2.012, 22.353], [4.344, 8.814, 16.417], [1.357, 8.703, 23.874], [8.356, 0.645, 23.828], [7.532, 6.966, 16.146], [3.181, 5.578, 19.716], [10.106, 9.848, 23.452], [3.109, 3.124, 22.067], [10.108, 3.124, 22.066], [8.355, 8.704, 23.871], [4.862, 3.454, 23.878], [9.25, 7.868, 17.148], [1.312, 1.616, 20.315], [6.861, 5.793, 17.678], [5.98, 1.875, 17.809], [4.855, 0.645, 23.824], [10.108, 8.374, 22.062], [3.108, 8.375, 22.062], [4.757, 5.801, 15.826], [8.358, 7.262, 22.346], [2.913, 1.921, 19.174], [8.062, 4.51, 20.01], [4.857, 7.263, 22.347], [3.109, 4.598, 23.454], [1.324, 0.868, 17.945], [1.359, 5.893, 23.822], [9.874, 4.381, 15.796], [6.513, 1.287, 19.65], [8.395, 1.752, 20.232], [2.175, 3.882, 19.521], [3.219, 7.049, 16.177], [3.054, 5.103, 13.262], [8.359, 3.455, 23.878], [8.058, 7.451, 20.0], [10.105, 5.845, 21.866], [6.672, 7.754, 14.62], [8.358, 2.012, 22.354], [2.876, 5.657, 17.727], [1.357, 3.452, 23.881], [3.1, 0.596, 21.867], [7.602, 5.178, 14.636], [3.108, 5.847, 21.867], [10.104, 0.596, 21.868], [4.809, 8.853, 18.435], [4.858, 8.702, 23.875], [6.605, 0.596, 21.867], [8.135, 8.988, 18.675], [4.725, 1.984, 20.208], [1.355, 0.644, 23.826], [6.61, 5.846, 21.864], [6.611, 3.125, 22.064], [3.106, 9.85, 23.452], [2.178, 3.151, 14.758], [2.651, 7.231, 12.33], [3.22, 7.769, 14.348], [10.437, 5.609, 18.618], [6.369, 9.837, 19.426], [3.776, 0.102, 18.45], [4.817, 3.006, 15.207], [5.116, 9.199, 14.257], [0.663, 7.667, 18.66], [1.043, 6.72, 16.232], [7.921, 0.825, 13.015], [6.033, 6.464, 12.401], [5.342, 4.14, 17.246], [3.263, 0.765, 15.434], [5.26, 4.774, 13.864], [1.01, 4.328, 17.172], [6.632, 0.276, 15.032], [10.2, 2.968, 18.594], [8.153, 6.84, 12.941], [8.389, 2.389, 14.676]]}, "structure_after_r2SCAN": {"cell_angstrom": [10.5, 10.5, 29.0], "elements": "O O O O O O O O O O Si O O Si O Si O Si Si Si O O Si O Si Si O O O O O O O O O Si Si Si Si O O O O Si Si Si Si O O O O O O Si O Si Si Si O Si Si O O O Si O O O O O O O Hf O O Hf O O O Hf Hf O Hf O Hf Hf Hf Hf O Hf O O Hf O O O Hf Hf Hf O O O O O O O O O O O O Hf Hf O Hf Hf O O O Hf O O Hf O O O O O Hf O O O O O O Hf O O Hf O O O O Hf O Dy O O O O O Dy Sm O Dy O Dy O Sm Dy O O Dy O", "tags": "00000010100110011001011100111000000101111111001101010010101110101011111111121122221111221121212211222221111222121122121111112121212212212211222211111111111111111111", "positions_angstrom": [[5.554, 1.892, 6.095], [6.562, 4.452, 5.587], [10.26, 9.547, 7.532], [0.335, 1.472, 8.651], [4.855, 10.169, 7.459], [3.696, 0.195, 5.119], [7.033, 3.256, 15.784], [0.95, 10.071, 5.206], [0.987, 8.136, 12.166], [6.982, 8.707, 7.56], [5.445, 3.518, 6.389], [2.764, 2.547, 12.231], [4.355, 0.669, 11.384], [2.313, 3.588, 6.023], [0.058, 5.784, 7.798], [3.491, 6.754, 9.055], [0.764, 8.74, 16.019], [0.138, 5.9, 6.183], [1.889, 1.726, 8.255], [5.436, 5.526, 11.092], [4.656, 7.613, 8.365], [1.965, 7.303, 9.442], [3.174, 2.032, 15.49], [7.906, 3.498, 9.27], [2.177, 0.62, 5.579], [10.296, 10.442, 8.861], [7.561, 1.912, 11.385], [1.741, 0.221, 11.791], [9.906, 2.869, 10.761], [8.821, 9.131, 5.502], [3.919, 3.954, 5.931], [5.776, 3.847, 7.979], [0.394, 7.495, 5.834], [2.238, 0.575, 7.187], [6.264, 9.827, 5.319], [5.141, 9.75, 11.332], [7.304, 8.705, 5.947], [2.852, 1.258, 11.24], [1.297, 5.843, 8.872], [0.714, 4.162, 12.659], [8.817, 0.701, 9.409], [6.485, 5.773, 9.895], [4.036, 6.226, 10.516], [2.126, 3.637, 13.239], [7.601, 5.665, 6.029], [6.919, 4.729, 8.783], [8.515, 2.205, 10.128], [6.394, 9.726, 12.359], [7.612, 5.646, 7.652], [2.811, 5.529, 8.204], [9.173, 5.46, 5.583], [9.682, 9.976, 12.384], [2.057, 3.175, 7.57], [10.387, 9.056, 5.99], [0.352, 9.523, 10.021], [5.102, 0.3, 5.975], [10.352, 4.344, 11.254], [5.566, 8.991, 8.325], [0.947, 4.963, 10.169], [0.555, 9.586, 11.655], [8.448, 3.662, 14.998], [7.103, 7.134, 5.492], [5.192, 4.033, 11.53], [1.957, 2.213, 5.156], [10.449, 7.357, 15.696], [1.336, 4.87, 5.673], [5.708, 9.431, 9.851], [9.534, 7.033, 14.451], [3.004, 2.37, 17.102], [9.195, 5.406, 11.51], [2.701, 1.63, 9.657], [4.158, 8.655, 11.999], [2.461, 9.676, 16.682], [2.798, 7.805, 17.751], [5.114, 4.302, 19.314], [1.465, 6.869, 22.163], [8.415, 0.12, 17.661], [9.956, 9.117, 19.152], [8.465, 5.504, 23.639], [10.215, 4.204, 23.268], [4.967, 1.62, 22.166], [4.967, 5.501, 23.636], [10.209, 0.622, 19.124], [4.928, 6.902, 19.718], [7.497, 1.24, 16.209], [10.132, 3.906, 19.831], [6.713, 9.453, 23.265], [6.718, 4.208, 23.266], [6.607, 7.769, 17.35], [6.83, 5.435, 19.529], [6.714, 7.98, 21.874], [1.819, 6.565, 20.102], [1.464, 1.618, 22.168], [4.438, 8.537, 16.286], [1.464, 8.309, 23.688], [8.463, 0.251, 23.643], [7.397, 6.449, 15.968], [3.282, 5.207, 19.54], [10.213, 9.455, 23.266], [3.216, 2.73, 21.882], [10.215, 2.73, 21.88], [8.462, 8.31, 23.686], [4.968, 3.061, 23.693], [9.204, 7.368, 16.913], [1.336, 1.287, 20.133], [7.001, 5.201, 17.564], [6.182, 1.745, 17.67], [4.962, 0.251, 23.638], [10.215, 7.98, 21.876], [3.215, 7.982, 21.876], [5.223, 5.717, 15.652], [8.464, 6.868, 22.161], [2.961, 1.504, 19.033], [8.241, 4.122, 19.902], [4.964, 6.869, 22.162], [3.216, 4.204, 23.268], [1.365, 0.326, 17.835], [1.466, 5.5, 23.637], [9.642, 4.242, 15.86], [6.622, 0.942, 19.458], [8.49, 1.396, 20.05], [2.207, 3.556, 19.384], [3.406, 6.668, 16.006], [3.116, 4.904, 13.465], [8.466, 3.061, 23.693], [8.134, 7.068, 19.8], [10.212, 5.452, 21.681], [6.905, 7.656, 14.519], [8.465, 1.618, 22.168], [3.205, 5.132, 17.428], [1.464, 3.058, 23.696], [3.207, 0.203, 21.682], [7.767, 4.932, 14.148], [3.215, 5.453, 21.682], [10.211, 0.202, 21.683], [4.861, 8.447, 18.328], [4.964, 8.309, 23.689], [6.712, 0.203, 21.682], [8.139, 8.57, 18.442], [4.809, 1.577, 20.016], [1.462, 0.25, 23.64], [6.717, 5.453, 21.678], [6.718, 2.731, 21.879], [3.213, 9.456, 23.266], [1.94, 2.902, 14.752], [2.725, 7.033, 12.319], [3.248, 7.607, 14.3], [10.575, 5.216, 18.502], [6.429, 9.494, 19.193], [3.815, -0.287, 18.285], [4.545, 2.739, 15.087], [5.223, 8.929, 14.177], [0.683, 7.344, 18.493], [1.138, 6.264, 16.093], [8.01, 0.602, 12.923], [5.956, 6.326, 12.396], [5.262, 3.836, 17.106], [3.102, 0.439, 15.24], [5.451, 4.284, 13.692], [1.009, 3.99, 16.956], [6.658, 0.126, 14.932], [10.274, 2.568, 18.338], [8.196, 6.77, 12.778], [8.725, 2.085, 14.538]]}, "notes_on_the_results": {"known_limit": "Where our DFT code holds a lanthanide's 4f shell in the core, it uses pslibrary's PAW files with an added f projector. That projector was set by agreement with VASP, so a repeat in VASP isn't wholly independent. "}, "run_times": ["melt and quench of 2 cells with the learned potential PET-MAD, 64 runs (164 atoms): 2,102 to 5,793 s each on 4 vCPUs (AMD EPYC, Intel Xeon).", "r²SCAN relaxation in our DFT code, 128 runs (164 atoms): 162 to 1,256 s each on 16 vCPUs (AMD EPYC, Intel Xeon).", "HSE06 single point in our DFT code, 4 runs (164 atoms): 432 to 1,277 s each on 16 vCPUs (AMD EPYC, Intel Xeon)."]}